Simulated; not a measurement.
{"formula": "La2CoGeN", "space_group": "P2_1/m", "property": "orbital make-up of the electronic states", "method": {"name": "r²SCAN, with Löwdin's projections of the states", "program": "our DFT code", "known_error": "In our tests on 61 crystals, our DFT code and VASP agreed within 0.05 eV on a centre and 1 point on a share nine times in ten, but another choice of orbitals often changes a share by 10 to 60% of itself, and typically moves a centre by 0.1 eV, or by 0.3 for an early metal's d and 0.7 for a metal's p."}, "notes": ["Our DFT code projects the states on free atoms' orbitals, made orthogonal by Löwdin's method, and our own script averages over energy, so counts and shares are approximate.", "A shell's centre is the mean energy of the middle 80% of its filled states, over all its element's atoms, and its marks are the means around their 10% and 90% points. Its count includes its share of the bonds, so a formally empty shell has one too.", "What a shell has below the lowest energy that is counted, as in the 2s bands of N, O and F, is left out, so its count can be short.", "Energies are from the Fermi level, and states are counted down to −12 eV, or −17 for Ge 4s. A shell may have gaps between its marks, so its centre is a mean and needn't be a level. Weight in a distant band can pull a mark far out, and the centre too.", "Densities of states are of both spins, and are converged to about 5%, except beside narrow peaks and in dips. Those at the Fermi level are averaged over about 0.1 eV, so beside a steep edge they take in its tail.", "The rest of the states lies in shells that aren't named, such as most elements' outer s, or in no orbital, as between the atoms. Most metals' empty p shells aren't projected on, so their neighbours' counts and shares take in part of that weight.", "The d shell of La is wide enough to take in part of the neighbours' states, so its weight in the filled states and at the Fermi level can be too high.", "The f shell of La is empty in the free atom, so its count is mixed in from other states, and its weight in the filled states and at the Fermi level depends much on the projection.", "The remaining notes are on the crystal's structure and ground state.", "r²SCAN can give a metal moments that are too large, or that the real one lacks, and can choose the wrong order.", "r²SCAN puts the magnetic metals Cr, Fe and Co too low in energy beside many of their compounds, so this crystal's energy above the hull may be too high."], "values": {"filled_shells": {"La 5d": {"electrons_per_atom": 1.8, "centre_eV": -2.24, "lower_mark_eV": -5.5, "upper_mark_eV": -0.4}, "La 4f": {"electrons_per_atom": 0.2, "centre_eV": -1.83, "lower_mark_eV": -4.2, "upper_mark_eV": -0.3}, "Co 3d": {"electrons_per_atom": 7.7, "centre_eV": -2.02, "lower_mark_eV": -4.0, "upper_mark_eV": -0.5}, "Ge 4s": {"electrons_per_atom": 1.4, "centre_eV": -8.34, "lower_mark_eV": -8.7, "upper_mark_eV": -6.2}, "Ge 4p": {"electrons_per_atom": 3.1, "centre_eV": -1.99, "lower_mark_eV": -3.6, "upper_mark_eV": -0.6}, "N 2p": {"electrons_per_atom": 4.0, "centre_eV": -3.49, "lower_mark_eV": -4.4, "upper_mark_eV": -1.4}}, "states_at_the_fermi_level_per_eV_per_atom": 0.52, "mean_states_per_eV_per_atom_in_ranges_from_the_fermi_level": {"−1.5 to 0 eV": 0.81, "−0.3 to 0 eV": 0.69, "0 to 0.3 eV": 0.48, "0 to 1.5 eV": 0.6}, "shares_at_the_fermi_level_percent": {"Co 3d": 44, "La 5d": 26, "Ge 4p": 13, "N 2p": 7, "La 4f": 5, "the rest": 5}, "states_at_the_fermi_level_per_eV_per_atom_of_its_element": {"La 5d": 0.34, "La 4f": 0.063, "Co 3d": 1.13, "Ge 4s": 0.011, "Ge 4p": 0.34, "N 2p": 0.17}}, "structure": {"cell": {"a": 6.504, "b": 3.995, "c": 8.535, "beta": 108.97}, "sites": [["La", "2e", 0.2151, 0.25, 0.3886], ["La", "2e", 0.2197, 0.25, 0.9637], ["Co", "2e", 0.5313, 0.25, 0.7521], ["Ge", "2e", 0.6789, 0.25, 0.3019], ["N", "2e", 0.8292, 0.25, 0.8323]], "relaxed_in": "r²SCAN", "starting_structure": "a calculated one from the Alexandria database"}, "ground_state": {"method": "r²SCAN", "program": "our DFT code", "energy_above_hull_meV_per_atom": 90, "magnetic_order": "ferromagnetic"}, "notes_on_the_results": {"notes": ["Within 1.5 eV of the Fermi level the density of states, per eV and atom and averaged over about 0.1 eV, is highest (1.24) at −0.70 eV. It stays above half of that from −0.88 to −0.08 eV. Within 1.5 eV of the Fermi level it is lowest (0.41) at +1.20 eV."]}, "run_times": {"this_property": ["Our DFT code, r²SCAN single point with density of states (10 atoms, 270 k-points, 1,496-point k-mesh for the density of states, spin-polarised): 79 s on 16 vCPUs (AMD EPYC)."]}}